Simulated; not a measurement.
{"formula": "Co6Sn4B", "space_group": "P6_3/mmc", "property": "surface energy and work function", "of": {"face": "(0 0 0 1)", "terminations": ["2 Sn, with 3 Co at 2.11 Å beneath it as cut", "3 Co, with Sn at 0.14 Å beneath it as cut"]}, "method": {"name": "r²SCAN on a slab", "program": "dft", "known_error": "In our r²SCAN tests on four faces of Fe and Ni, work functions were 0.25 to 1.0 eV too low, and Fe's mean surface energy matched measurement; other magnets' are untested."}, "notes": ["The slab was started in the crystal's magnetic order, and no other was tried at the face.", "The surface stress is rough: in our test on one face of a metal, it went from 0.8 to 1.9 N/m with the mesh and the thickness.", "The moments are sizes, for each element's outermost atoms, however deep those lie. Each is within a sphere whose radius is about 0.4 of its atom's shortest bond, so a change in that bond at the face changes the value by that alone.", "The cut breaks 24.9 Co–Sn (2.59 to 2.61 Å) bonds per nm², for the two new faces together.", "The slab's two sides differ, so its energy and stress are their means, and any pair of numbers is in the order of the terminations.", "The slab is bare and stoichiometric. A learned potential (PET-OMat) chose its cut and starting positions, from which r²SCAN relaxed it, with its middle held. A reconstruction may have been missed, and no other thickness was tried.", "The values leave out spin–orbit coupling.", "The remaining notes are on the crystal's structure and ground state.", "r²SCAN puts the magnetic metals Cr, Fe and Co too low in energy beside many of their compounds, so one that has been made can seem unstable, most of all where that element is among its competing phases. r²SCAN puts grey tin, the reference for Sn, about 0.1 eV per atom too far below white tin, the metal (against the real difference in Mehl et al., arXiv:2010.07168). So a metal's formation energy can be about 0.1 eV too high for each Sn atom, as our fit to measured intermetallics also finds, with a wide scatter. That changes its energy above the hull only where elemental Sn is a competing phase."], "caution": "Some of these results are doubtful; see the notes after them.", "values": {"mean_surface_energy_J_per_m2": 1.06, "work_function_eV": [4.59, 4.36], "mean_tensile_surface_stress_averaged_over_directions_N_per_m": 0.6, "outer_atoms_move_out_from_slab_middle_A": [{"Sn": 0.14}, {"Co": 0.01}], "moment_within_spheres_of_topmost_atoms_μB": [{"Co": 1.21}, {"Co": 1.57}], "their_moment_within_spheres_in_the_crystal_μB": [{"Co": 0.61}, {"Co": 0.61}]}, "structure": {"cell": {"a": 5.27, "c": 13.141}, "sites": [["Co", "12k", 0.1683, 0.3366, 0.0897], ["Sn", "2b", 0, 0, 0.25], ["Sn", "2c", "1/3", "2/3", 0.25], ["Sn", "4f", "1/3", "2/3", 0.579], ["B", "2a", 0, 0, 0]], "relaxed_in": "r²SCAN", "starting_structure": "a guess, made by putting other elements into another crystal's structure, and relaxing or resizing it with learned potentials", "slab": {"atoms": 44, "thickness_A": 13.1, "surface_cell": {"a": 5.28, "b": 9.12, "gamma": 90.0}}}, "ground_state": {"method": "r²SCAN", "program": "dft", "energy_above_hull_meV_per_atom": 71, "magnetic_order": "antiferromagnetic"}, "notes_on_the_results": {"notes": ["Another cut of this face, which the learned potential puts about as low or lower, wasn't calculated to the end or failed a check.", "The remaining notes are on the crystal's structure and ground state.", "DFT often gives a metal weak moments that the real one lacks, so this one's may not be real."]}, "run_times": {"this_property": ["The learned potential PET-OMat, first guess at the structure, which DFT may not use (44 atoms): 10 s on 4 vCPUs (Intel Xeon).", "The learned potential PET-OMat, screening and relaxations of candidate slabs, 3 runs (at most 96 atoms): from 54 s (1 face) to 94 s (4 faces) on 16 vCPUs, summing to 3.9 min.", "r²SCAN relaxation in a fixed cell, 5 runs (spin-polarised, cell with vacuum): from 3.2 min (44 atoms, 28 k-points, 5 steps) to 16 min (88 atoms, 21 k-points, 6 steps) on 16 vCPUs (Intel Xeon), summing to 49 min.", "r²SCAN single point, 8 runs (spin-polarised): from 4.1 min (44 atoms, 66 k-points, cell with vacuum) to 19 min (88 atoms, 44 k-points, cell with vacuum) on 16 vCPUs, summing to 60 min.", "Together these used 30 vCPU-hours.", "These runs were for 5 cuts of its faces together."]}}